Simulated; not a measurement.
{"formula": "C4N5S3", "space_group": "P-1", "property": "magnetic ground state among collinear orders", "method": {"name": "r²SCAN+rVV10", "program": "dft", "known_error": "On insulators without a U in our tests, it told rightly whether a magnet has a net moment or is an antiferromagnet in 124 of 135, missed measured ordered moments by 0.4 μB on average, and gave an order to 9 of 22 that really have none. Its competing phases and elements may have used any of our builds. Put on one zero, their energies agreed within 0.13 meV per atom in nine of ten, but about one magnetic run in fifty ended in another state."}, "notes": ["The moments are spins alone, and a site's is that within a sphere whose radius is about 0.4 of its atom's shortest bond.", "A label such as N1 counts that element's sites, in the structure's order.", "A real form can lie above another if it is made at high pressure or temperature. DFT can also misrank two forms, as r²SCAN puts rutile above anatase, and hcp Co above bcc."], "caution": "Some of these results are doubtful; see the notes after them.", "values": {"magnetic_order": "antiferromagnetic", "kind_of_order_is_decided_in_this_method": true, "net_moment_μB_per_formula_unit": 0.0, "site_moments_μB": {"N1": [0.06, -0.06], "N3": [0.06, -0.06], "N5": [0.23, -0.23], "S1": [0.05, -0.05]}, "list_of_orders": [{"order": "the ground state's order (spins opposed in all of the N5–N5 pairs at 3.57 Å, all at 4.27 Å and none at 7.88 Å)", "energy_meV_per_magnetic_atom": -36}, {"order": "spins opposed in none of the N5–N5 pairs at 3.57 Å, all at 4.27 Å and all at 7.88 Å", "energy_meV_per_magnetic_atom": -36}, {"order": "spins opposed in all of the N5–N5 pairs at 3.57 Å, all at 4.27 Å and all at 7.88 Å", "energy_meV_per_magnetic_atom": -31}, {"order": "spins opposed in none of the N5–N5 pairs at 3.57 Å, all at 4.27 Å and none at 7.88 Å", "energy_meV_per_magnetic_atom": -30}, {"order": "parallel spins", "energy_meV_per_magnetic_atom": 0}]}, "structure": {"cell": {"a": 4.275, "b": 8.328, "c": 9.695, "alpha": 70.96, "beta": 88.53, "gamma": 86.51}, "sites": [["C", "2i", 0.0502, 0.0139, 0.2849], ["C", "2i", 0.0765, 0.8607, 0.8461], ["C", "2i", 0.1928, 0.3384, 0.199], ["C", "2i", 0.3138, 0.2138, 0.3311], ["N", "2i", 0.0021, 0.6963, 0.8898], ["N", "2i", 0.0479, 0.1418, 0.6925], ["N", "2i", 0.2473, 0.0522, 0.3745], ["N", "2i", 0.2713, 0.9246, 0.9179], ["N", "2i", 0.4595, 0.504, 0.6828], ["S", "2i", 0.2802, 0.1266, 0.826], ["S", "2i", 0.3289, 0.5378, 0.1708], ["S", "2i", 0.4479, 0.7001, 0.5731]], "relaxed_in": "r²SCAN+rVV10", "starting_structure": "a measured one from the Crystallography Open Database"}, "ground_state": {"method": "r²SCAN+rVV10", "program": "dft", "energy_above_hull_meV_per_atom": 361}, "notes_on_the_results": {"notes": ["By their coarse meshes of k-points, the list's energies can be several meV off.", "Another structure of this formula, in space group P2_1/c, made of separate C₄N₅S₃ molecules whose atoms are bonded differently, lies 63 meV per atom below the crystal.", "Spins are opposed in all of the N5–N5 pairs at 3.57 Å and in all at 4.27 Å. The spins form (−1 1 1) layers 1.6 to 2.0 Å apart, two up and two down.", "This is the lowest state found from 24 collinear starts. The list's distances and energies, per magnetic atom, are from rougher runs with fewer k-points, on one structure close to the final one. With the two compared states relaxed and with the full k-points, this state lies 23 meV per magnetic atom below parallel spins. The list leaves out further states, from −5.1 up. In the list, the state at 0 is a metal. The atoms that count as magnetic here are 1/5 of the N.", "Where a spin is spread over several atoms, as here, the gap in r²SCAN+rVV10 was typically about half of HSE06's in our tests."]}}